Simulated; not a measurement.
{"formula": "NbSe3", "space_group": "P2_1/m", "property": "the elastic constants, and the bulk, shear and Young's moduli", "method": {"name": "small strains, starting from the crystal as relaxed in BLYP", "program": "our DFT code", "run_in": "BLYP", "as_run": ["Our DFT code strained the relaxed crystal, in BLYP."], "by_quantity": ["elastic constant C₁₁, elastic constant C₁₂, elastic constant C₁₃, elastic constant C₃₃, elastic constant C₄₄, elastic constant C₆₆: BLYP; from a calculation that gave no moduli"], "in_general": "The cell is strained slightly along each independent direction, its atoms are relaxed, and the elastic constants are read from the stresses, in the ground state's own method and magnetic order. The moduli are Hill's means for a dense polycrystal at 0 K. They say how a perfect crystal gives at first, and nothing of when it yields or breaks. Our DFT code, VASP or ABINIT gives the forces and stresses, and our own scripts fit the constants to them. Outside our DFT code they also relax the atoms, and they correct VASP's stress for its cutoff."}, "notes": ["Our DFT code strained the relaxed crystal, in BLYP."], "caution": "Some of these results are doubtful; see the notes after them.", "values": {"bulk_modulus_in_GPa": null, "shear_modulus_in_GPa": null, "Young's_modulus_in_GPa": null}, "structure": {"cell": {"a": 18.787, "b": 3.598, "c": 20.469, "beta": 130.72}, "sites": [["Nb", "2e", -0.0321, 0.25, 0.3845], ["Nb", "2e", 0.4291, 0.25, 0.0418], ["Nb", "2e", 0.3059, 0.25, 0.7072], ["Se", "2e", 0.096, 0.25, 0.5668], ["Se", "2e", 0.5519, 0.25, 0.2223], ["Se", "2e", 0.438, 0.25, 0.9089], ["Se", "2e", 0.7282, 0.25, 0.4065], ["Se", "2e", 0.9038, 0.25, 0.5842], ["Se", "2e", 0.769, 0.25, 0.2533], ["Se", "2e", 0.7103, 0.25, 0.0672], ["Se", "2e", 0.6493, 0.25, 0.9215], ["Se", "2e", 1.0616, 0.25, 0.7301]], "relaxed_in": "BLYP", "starting_structure": "a measured one from the Crystallography Open Database"}, "notes_on_the_results": {"notes": ["Elastic constants in GPa (atoms relaxed under strains of about 2%, x along a and y in the plane of a and b): C₁₁ = 0.3, C₁₂ = 0.8, C₁₃ = 2.4, C₂₂ = 67.0, C₂₃ = 6.2, C₃₃ = 19.4, C₄₄ = 12.3, C₅₅ = 2.4, C₆₆ = 1.5, C₁₅ = 0.8, C₂₅ = 2.1, C₃₅ = 6.9, C₄₆ = 4.3.", "No moduli are given, since a strain in the proportions ε₁ = 1, ε₃ = ε₅ = −0.1 costs too little to tell whether the crystal is mechanically stable.", "A strain moves atoms by up to 0.19 Å, so a constant may depend on the strain's size."], "on_the_method": {"caveats": ["Its layers, chains or molecules are all but unbound in this functional, so its volume probably depends on where the relaxation stopped."]}}, "run_times": {"this_calculation": ["Our DFT code, BLYP relaxation in a fixed cell for the elastic constants, 9 runs (24 atoms, 180 k-points, cell with vacuum): from 4.2 min (5 steps) to 16 min (10 steps) on 16 vCPUs (AMD EPYC), summing to 93 min.", "Our DFT code, BLYP single point for the elastic constants (24 atoms, 180 k-points, cell with vacuum): 59 s on 16 vCPUs (AMD EPYC).", "Together these used 25 vCPU-hours."]}}